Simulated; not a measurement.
{"formula": "YNbSi", "space_group": "I4/mmm", "property": "electric field gradients and quadrupole couplings", "method": {"name": "r²SCAN", "program": "dft", "known_error": "In our tests on 74 crystals, none a known magnet or with a U, 83 quadrupole couplings lay typically 10% from the measured ones, but small ones can be far off, and in four salts with nearly degenerate d orbitals Fe's Mössbauer splittings were mostly 1.6 to 3 times too large."}, "notes": ["The gradients are for atoms at rest. Vzz is the tensor's principal value of largest size. A coupling is the size of eQVzz/h, for the isotope's tabulated quadrupole moment Q (Stone, IAEA, INDC(NDS)-0833, 2021).", "The gradients are those of the magnetic state, whose order, uneven filling of the orbitals or slight distortion can give a site a gradient or an asymmetry that the structure's symmetry forbids. Where it makes a site's atoms differ, the largest is given. An NQR line leaves out the hyperfine field of that order, which would split it.", "The remaining notes are on the crystal's structure and ground state.", "r²SCAN can give a metal moments that are too large, or that the real one lacks, and can choose the wrong order."], "caution": "Some of these results are doubtful; see the notes after them.", "values": {"sites": {"Y": {"Vzz_1e21_V_per_m2": -2.54, "asymmetry": 0.0}, "Nb": {"Vzz_1e21_V_per_m2": 2.94, "asymmetry": 0.23, "Vzz_axis": "at right angles to c", "isotope": "93Nb", "quadrupole_coupling_size_MHz": 22.7, "highest_NQR_line_MHz": 3.77}, "Si": {"Vzz_1e21_V_per_m2": -0.47, "asymmetry": 0.0}}}, "structure": {"cell": {"a": 3.977, "c": 15.709}, "sites": [["Y", "4e", 0, 0, 0.176], ["Nb", "4c", 0, 0.5, 0], ["Si", "4e", 0, 0, 0.3782]], "relaxed_in": "r²SCAN", "starting_structure": "a calculated one from the Alexandria database"}, "ground_state": {"method": "r²SCAN", "program": "dft", "energy_above_hull_meV_per_atom": 39, "magnetic_order": "antiferromagnetic"}, "notes_on_the_results": {"notes": ["By Löwdin's projections, Nb's d orbitals hold 4.34 electrons, and dxy + dx²−y² − (dxz + dyz)/2 − dz² is −0.11, with z along the axis of Vzz. These counts move charge from anions to cations, so they compare only between sites with like neighbours, and to about 0.03 electron. A positive imbalance makes Vzz more positive, but uneven p orbitals, which aren't counted, often outweigh it.", "At Y and Si, a coarser mesh of k-points may change the gradient by up to a quarter, or by 0.04 × 10²¹ V/m² where it is small.", "The remaining notes are on the crystal's structure and ground state.", "The crystal lies 39 meV per atom above another structure of this formula, one from OQMD in space group P4/nmm."]}, "run_times": {"this_property": ["r²SCAN single point with electric field gradients, 2 runs (12 atoms, spin-polarised): 17 s (392 k-points) and 18 s (768 k-points) on 16 vCPUs (AMD EPYC).", "r²SCAN single point (12 atoms, 392 k-points, spin-polarised): 22 s on 16 vCPUs (Intel Xeon).", "Together these used 15 vCPU-minutes."]}}